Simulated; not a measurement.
{"formula": "Ta2Be3Al", "space_group": "P6_3/mmc", "property": "orbital make-up of the electronic states", "method": {"name": "r²SCAN, with Löwdin's projections of the states", "program": "our DFT code", "known_error": "In our tests on 61 crystals, our DFT code and VASP agreed within 0.05 eV on a centre and 1 point on a share nine times in ten, but another choice of orbitals often changes a share by 10 to 60% of itself, and typically moves a centre by 0.1 eV, or by 0.3 for an early metal's d and 0.7 for a metal's p."}, "notes": ["Our DFT code projects the states on free atoms' orbitals, made orthogonal by Löwdin's method, and our own script averages over energy, so counts and shares are approximate.", "A shell's centre is the mean energy of the middle 80% of its filled states, over all its element's atoms, and its marks are the means around their 10% and 90% points. Its count includes its share of the bonds, so a formally empty shell has one too.", "Energies are from the Fermi level, and states are counted down to −17 eV. A shell may have gaps between its marks, so its centre is a mean and needn't be a level. Weight in a distant band can pull a mark far out, and the centre too.", "Densities of states are of both spins, and are converged to about 5%, except beside narrow peaks and in dips. Those at the Fermi level are averaged over about 0.1 eV, so beside a steep edge they take in its tail.", "The rest of the states lies in shells that aren't named, such as most elements' outer s, or in no orbital, as between the atoms. Most metals' empty p shells aren't projected on, so their neighbours' counts and shares take in part of that weight.", "These states are calculated without spin–orbit coupling, which would split Ta 5d."], "structure": {"cell": {"a": 4.752, "c": 7.665}, "sites": [["Ta", "4f", "1/3", "2/3", 0.066], ["Be", "6h", 0.8202, 0.6404, 0.25], ["Al", "2a", 0, 0, 0]], "relaxed_in": "r²SCAN", "starting_structure": "a calculated one from the Alexandria database"}, "values": {"filled_shells": {"Ta 5d": {"electrons_per_atom": 3.9, "centre_eV": -1.78, "lower_mark_eV": -4.7, "upper_mark_eV": -0.4}, "Al 3p": {"electrons_per_atom": 2.0, "centre_eV": -3.41, "lower_mark_eV": -6.8, "upper_mark_eV": -0.9}}, "states_at_the_fermi_level_per_eV_per_atom": 0.53, "mean_states_per_eV_per_atom_in_ranges_from_the_fermi_level": {"−1.5 to 0 eV": 0.69, "−0.3 to 0 eV": 0.42, "0 to 0.3 eV": 0.4, "0 to 1.5 eV": 0.22}, "shares_at_the_fermi_level_percent": {"Ta 5d": 69, "Al 3p": 3, "the rest": 28}, "states_at_the_fermi_level_per_eV_per_atom_of_its_element": {"Ta 5d": 1.11, "Al 3p": 0.098}}, "ground_state": {"method": "r²SCAN", "program": "our DFT code", "energy_above_hull_meV_per_atom": 0, "magnetic_order": "none"}, "notes_on_the_results": {"notes": ["Within 1.5 eV of the Fermi level the density of states, per eV and atom and averaged over about 0.1 eV, is highest (0.92) at −0.45 eV. It stays above half of that from −2.28 to −0.33 eV, which reaches beyond those 1.5 eV. Within 1.5 eV of the Fermi level it is lowest (0.094) at +0.75 eV."]}, "run_times": {"this_property": ["Our DFT code, r²SCAN single point with density of states (12 atoms, 405 k-points, 2,304-point k-mesh for the density of states): 13 s on 16 vCPUs (Intel Xeon)."]}}